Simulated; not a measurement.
{"formula": "Cu2TeSe3", "space_group": "Cc", "property": "relaxed structure and formation energy", "method": {"name": "r²SCAN", "program": "dft", "known_error": "On compounds other than oxides and halides in our tests, it missed measured formation enthalpies by 0.06 eV per atom and volumes by 1.6% on average. Its competing phases and elements may have used any of our builds. Put on one zero, their energies agreed within 0.13 meV per atom in nine of ten, but about one magnetic run in fifty ended in another state."}, "notes": ["A learned potential took the relaxation's first steps, and DFT finished it. No distortion of lower symmetry was looked for, except any that an order of spins or orbitals brings, so the crystal may be unstable against one.", "The values with spin–orbit coupling rest on a further run, with no atom moved. All the others leave it out.", "The hull is built from a list of measured and predicted phases of these elements, in the same method. Most of those were relaxed by a learned potential and then loosely by DFT, which in a few left the potential's cell as it was.", "In our tests the cohesive energies of 22 transition metals missed by 0.4 eV per atom on average, and a compound carries its elements' errors in proportion.", "A label such as Cu1 counts that element's sites, in the structure's order.", "The formation energy is relative to fcc Cu, trigonal Te and trigonal Se.", "Our list of phases has no other structure of this formula, so none was compared.", "r²SCAN puts Cu's and Ag's filled d levels too high, so such a compound's gap is typically 0.6 to 1.1 eV too narrow, and can close."], "caution": "Some of these results are doubtful; see the notes after them.", "values": {"formation_energy_eV_per_atom": -0.083, "energy_above_hull_meV_per_atom": 57, "cohesive_energy_eV_per_atom": 3.02, "band_gap_eV": 0.52, "gap_is_direct": false, "least_direct_gap_eV": 0.87, "density_g_per_cm3": 5.83, "volume_Å3_per_atom": 23.32, "magnetic_order": "none", "formation_energy_with_spin_orbit_eV_per_atom": -0.079, "band_gap_with_spin_orbit_eV": 0.42, "least_direct_gap_with_spin_orbit_eV": 0.75, "dimensions_of_bonding": 3, "is_polar": true, "nearest_neighbours_Å": {"Cu–Se": 2.39, "Te–Se": 2.55}, "neighbours": {"Cu1": "4 Se at 2.39 to 2.52 Å [CuSe₄, with angles of 92 to 131°]", "Cu2": "4 Se (1 at 2.40, 2 at 2.44 and 1 at 2.46 Å) [CuSe₄ tetrahedron, angles 103 to 121°]", "Te": "3 Se (1 at 2.55, 1 at 2.60 and 1 at 2.61 Å) [TeSe₃ trigonal pyramid]", "Se1": "2 Cu at 2.39 and 2.44 Å and 1 Te at 2.55 Å", "Se2": "3 Cu (1 at 2.42, 1 at 2.44 and 1 at 2.52 Å) and 1 Te at 2.61 Å", "Se3": "3 Cu (1 at 2.40 and 2 at 2.46 Å) and 1 Te at 2.60 Å"}, "shortest_distances_of_other_pairs_Å": {"Cu–Cu": 3.7}, "lowest_mixture_of_other_formulas": [{"formula": "CuSe", "space_group": "P-3m1", "share_of_atoms": 0.667, "formation_energy_eV_per_atom": -0.203, "structure_is_from": "our own calculations"}, {"formula": "Te2Se", "space_group": "C2", "share_of_atoms": 0.167, "formation_energy_eV_per_atom": -0.015, "structure_is_from": "our own calculations"}, {"formula": "TeSe2", "space_group": "C2", "share_of_atoms": 0.167, "formation_energy_eV_per_atom": -0.011, "structure_is_from": "the Materials Project"}], "energy_above_that_mixture_meV_per_atom": 57}, "structure": {"cell": {"a": 6.773, "b": 11.558, "c": 7.581, "beta": 109.39}, "sites": [["Cu", "4a", 0, 0.0588, 0], ["Cu", "4a", 0.0455, 0.2601, 0.5172], ["Te", "4a", 0.0082, 0.3677, 0.9713], ["Se", "4a", 0.3646, 0.0604, 0.0403], ["Se", "4a", 0.406, 0.3965, 0.1572], ["Se", "4a", 0.4131, 0.2849, 0.6814]], "relaxed_in": "r²SCAN", "before_relaxation": {"source": "a calculated one from the Alexandria database", "space_group": "Cc", "cell": {"a": 6.868, "b": 11.679, "c": 7.637, "beta": 110.06}, "sites": [["Cu", "4a", 0, 0.0608, 0], ["Cu", "4a", 0.0433, 0.2586, 0.5165], ["Te", "4a", 0.0041, 0.3692, 0.9663], ["Se", "4a", 0.3638, 0.0626, 0.0413], ["Se", "4a", 0.4057, 0.3976, 0.1541], ["Se", "4a", 0.4111, 0.284, 0.678]]}}, "notes_on_the_results": {"notes": ["With a gap as narrow as this crystal's, r²SCAN can put the wrong valley lowest, as it does in Ge.", "Through its 4 Se, each Cu shares corners with 7 Cu (Cu–Se–Cu 99 to 131°) and 4 Te. Through its 3 Se, Te shares corners with 8 Cu.", "The relaxed crystal is itself among the listed phases, one from Alexandria.", "No moments survive from a start with parallel spins.", "The band gap is indirect, from a point near k = (0, 0.08, 0) to a point near k = (0.26, 1, 0.31). The least direct gap lies at a point near k = (0.08, 0.17, 0.14). Here k is in the reciprocal axes of the conventional cell."]}, "run_times": {"relaxation_and_ground_state": ["The learned potential PET-MAD, first guess at the structure, which DFT may not use (12 atoms): 10 s on 4 vCPUs (AMD EPYC).", "r²SCAN single point, 4 runs (12 atoms): from 25 s (32 k-points, spin-polarised) to 50 s (180 k-points) on 4 vCPUs (Intel Xeon), summing to 2.6 min.", "r²SCAN relaxation (12 atoms, 84 k-points, 8 steps): 5 s on one H100 GPU.", "r²SCAN single point with band energies, 3 runs (12 atoms, 100 k-points): from 25 s (bands at 5 k-points) to 2.8 min (bands at 54 k-points) on 4 vCPUs, summing to 4.7 min.", "r²SCAN single point with band energies (12 atoms, 100 k-points, bands at 17 k-points): 16 s on 16 vCPUs (AMD EPYC).", "r²SCAN+SOC single point with band energies (12 atoms, 45 k-points, bands at 15 k-points): 3 s on one H100 GPU.", "Together these used 34 vCPU-minutes and 8 s of an H100."]}}